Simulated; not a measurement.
{"formula": "Sr2Ta2O7", "space_group": "Cmcm", "property": "infrared spectrum", "method": {"name": "r²SCAN, from the harmonic vibrations at Γ and the Born charges", "program": "dft", "known_error": "In our tests of r²SCAN on 200 measured infrared and Raman lines of 41 crystals, half of the frequencies were within 1.6% and nine in ten within 7%, soft ones worst, but no intensity was compared with a measurement."}, "notes": ["By symmetry, the optical modes are 10Ag + 8B1g + 2B2g + 10B3g, seen in Raman spectra alone; 11B1u + 11B2u + 8B3u, seen in infrared spectra alone; and 3Au, seen in neither.", "The values leave out spin–orbit coupling.", "The remaining notes are on the crystal's structure and ground state.", "In a wide-gap oxide of Ti, V, Nb, Ta, Mo or W, the gap in r²SCAN is typically 0 to 15% below the measured edge of absorption, by our tests."], "caution": "Some of these results are doubtful; see the notes after them.", "values": {"infrared_active_lines": 30, "strongest_line_cm-1": 183, "its_intensity_km_per_mol": 2620, "total_intensity_km_per_mol": 14536, "highest_polar_longitudinal_frequency_cm-1": 880, "lines": [{"frequency_cm-1": -15, "symmetry": "B1u (∥ c)", "relative_intensity": 4, "raman_active": false, "kinetic_energy": "O 56%, Sr 36%"}, {"frequency_cm-1": 81, "symmetry": "B1u (∥ c)", "relative_intensity": 23, "raman_active": false, "kinetic_energy": "O 77%"}, {"frequency_cm-1": 183, "symmetry": "B3u (∥ a)", "relative_intensity": 100, "raman_active": false, "kinetic_energy": "O 76%, Ta 18%"}, {"frequency_cm-1": 315, "symmetry": "B2u (∥ b)", "relative_intensity": 59, "raman_active": false, "kinetic_energy": "O 79%, Ta 18%"}, {"frequency_cm-1": 548, "symmetry": "B3u (∥ a)", "relative_intensity": 22, "raman_active": false, "kinetic_energy": "O 100%", "motion": "stretches Ta–O"}, {"frequency_cm-1": 568, "symmetry": "B1u (∥ c)", "relative_intensity": 37, "raman_active": false, "kinetic_energy": "O 100%", "motion": "stretches Ta–O"}, {"frequency_cm-1": 599, "symmetry": "B3u (∥ a)", "relative_intensity": 53, "raman_active": false, "kinetic_energy": "O 100%", "motion": "stretches Ta–O"}, {"frequency_cm-1": 608, "symmetry": "B1u (∥ c)", "relative_intensity": 56, "raman_active": false, "kinetic_energy": "O 96%", "motion": "stretches Ta–O"}, {"frequency_cm-1": 621, "symmetry": "B2u (∥ b)", "relative_intensity": 63, "raman_active": false, "kinetic_energy": "O 96%", "motion": "stretches Ta–O"}, {"frequency_cm-1": 878, "symmetry": "B2u (∥ b)", "relative_intensity": 0, "raman_active": false, "kinetic_energy": "O 99%", "motion": "stretches Ta–O"}], "all_absorbing_lines_cm-1": [-15, 66, 81, 98, 105, 112, 121, 125, 131, 178, 183, 200, 224, 252, 254, 278, 305, 315, 342, 364, 437, 461, 548, 568, 599, 608, 621, 681, 812, 878], "their_relative_intensities": [4, 0, 23, 20, 11, 9, 3, 6, 0, 4, 100, 21, 18, 1, 3, 12, 5, 59, 10, 2, 4, 0, 22, 37, 53, 56, 63, 0, 5, 1]}, "structure": {"cell": {"a": 3.958, "b": 27.316, "c": 5.702}, "sites": [["Sr", "4c", 0, 0.2865, 0.25], ["Sr", "4c", 0, 0.5533, 0.25], ["Ta", "4c", 0, 0.1597, 0.25], ["Ta", "4c", 0, 0.945, 0.25], ["O", "4a", 0, 0, 0], ["O", "4c", 0, 0.453, 0.25], ["O", "4c", 0, 0.6493, 0.25], ["O", "8f", 0, 0.0992, 0.008], ["O", "8f", 0, 0.2063, 0.0119]], "relaxed_in": "r²SCAN", "starting_structure": "a calculated one from the Materials Project"}, "ground_state": {"method": "r²SCAN", "program": "dft", "energy_above_hull_meV_per_atom": 0, "magnetic_order": "none"}, "notes_on_the_results": {"notes": ["The Born charges, as means over directions and each element's atoms, are 2.55 for Sr, 6.89 for Ta and −2.70 for O.", "The lines are at their harmonic, transverse frequencies, and a negative one is imaginary. Stability away from Γ wasn't calculated. Only some are described one by one, mostly the strongest. Intensities are areas, averaged over directions and for a mole of the formula as it's written. A relative one has the largest as 100. Brackets give the direction of the field that is absorbed. Only the main shares of the kinetic energy are given. A line with no motion named may still stretch bonds.", "The lowest vibration at Γ, at 15i cm⁻¹, is too near zero to tell whether the crystal would distort."]}, "run_times": {"this_property": ["r²SCAN DFPT Γ-point phonons, permittivity and Born charges with their ground state (22 atoms, 40 k-points, 384-point k-mesh for the field's response in a reduced basis): 7.2 min on 16 vCPUs (AMD EPYC)."]}}